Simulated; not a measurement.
{"formula": "MgSn(PO4)2", "space_group": "C2/m", "property": "effective masses", "method": {"name": "r²SCAN without spin–orbit coupling or phonons, as the bare bands' conductivity masses, averaged over each edge's carriers at 300 K", "program": "The DFT code and BoltzTraP2 26.3.1", "known_error": "In our tests against HSE06 with spin–orbit coupling, r²SCAN's mean masses were 8% off for the electrons of 12 semiconductors and 13% off for the holes of nine, which were mostly too light."}, "notes": ["A carrier's mass is the harmonic mean over directions.", "The distance to the next band is the least at one k-point, among the states within 0.1 eV of the edge.", "Coordinates of k are in the reciprocal axes of the conventional cell.", "The remaining notes are on the crystal's structure and ground state.", "The gap in r²SCAN is typically 20 to 30% too narrow, by our tests."], "structure": {"cell": {"a": 7.917, "b": 5.265, "c": 6.558, "beta": 91.28}, "sites": [["Mg", "2a", 0, 0, 0], ["Sn", "2c", 0, 0, 0.5], ["P", "4i", 0.3488, 0, 0.2544], ["O", "4i", 0.2432, 0, 0.0644], ["O", "4i", 0.2499, 0, 0.4537], ["O", "8j", 0.0347, 0.2584, 0.7385]], "relaxed_in": "r²SCAN", "starting_structure": "a calculated one, made by putting other elements into a structure from the Materials Project or the Crystallography Open Database and relaxing it with the learned potential PET-OMat"}, "values": {"electron_mass_mₑ": 0.59, "electron_masses_by_direction_mₑ": {"along b": 0.48, "along [10−1]": 0.65, "at 10° from [101]": 0.69}, "electron_density_of_states_mass_mₑ": 0.58, "effective_density_of_conduction_states_at_300_K_per_cm3": 1.1e+19, "conduction_bottom_at": "Γ", "distance_to_the_next_conduction_band_eV": 4.01, "hole_mass_mₑ": 2.6, "hole_masses_by_direction_mₑ": {"along b": 1.3, "at 10° from [101]": 3.6, "at 21° from [10−1]": 8.3}, "hole_density_of_states_mass_mₑ": 4.0, "effective_density_of_valence_states_at_300_K_per_cm3": 2e+20, "valence_top_at": "zone-boundary point k = (0, 0, 0.5)", "distance_to_the_next_valence_band_eV": 0.43}, "ground_state": {"method": "r²SCAN", "program": "dft", "energy_above_hull_meV_per_atom": 11, "magnetic_order": "none"}, "run_times": {"this_property": ["r²SCAN single point with band energies (12 atoms, 75 k-points, bands at 115 k-points): 22 s on 4 vCPUs (AMD EPYC).", "r²SCAN single point with band energies, 4 runs (12 atoms, 75 k-points): from 10 s to 11 s (both of those: bands at 320 k-points) on 16 vCPUs (AMD EPYC), summing to 43 s.", "BoltzTraP2, band interpolation and Boltzmann transport (12 atoms, 2 bands, 600 irreducible k-points): 8 s on 4 vCPUs (Intel Xeon).", "Together these used 13 vCPU-minutes."]}}